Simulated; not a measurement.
{"formula": "Pd7Ga", "space_group": "Fm-3m", "property": "plasma frequency and Fermi velocity", "method": {"name": "r²SCAN", "program": "The DFT code and BoltzTraP2 26.3.1", "known_error": "In our tests on 28 metals, its plasma frequencies missed the measured ones by 13% in the median and were mostly too high, most of all in the magnets Fe and FeSn, at 1.7 and 2.6 times the measured."}, "notes": ["BoltzTraP2 interpolated the bands from 969 irreducible k-points. The sums over the Fermi surface are at 300 K, without spin–orbit coupling. The plasma frequency is Drude's, unscreened. All electrons are taken to have one mean free path λ, which isn't calculated. Correlations that make electrons heavier are left out."], "values": {"plasma_frequency_eV": 4.33, "rms_fermi_velocity_1e5_m_per_s": 2.73, "resistivity_times_mean_free_path_1e-16_ohm_m2": 8.49}, "structure": {"cell": {"a": 7.787}, "sites": [["Pd", "4a", 0, 0, 0], ["Pd", "24d", 0, 0.25, 0.25], ["Ga", "4b", 0.5, 0.5, 0.5]], "relaxed_in": "r²SCAN", "starting_structure": "a calculated one from the Alexandria database"}, "ground_state": {"method": "r²SCAN", "program": "dft", "energy_above_hull_meV_per_atom": 25, "magnetic_order": "none"}, "notes_on_the_results": {"notes": ["On their own k-mesh, these sums have 1.41 states per eV and atom at the Fermi level."]}, "run_times": {"this_property": ["r²SCAN single point with band energies, 3 runs (8 atoms, 7×7×7 k-mesh): from 11 s (bands at 35 k-points) to 18 s (bands at 165 k-points) on 4 vCPUs (AMD EPYC), summing to 41 s.", "r²SCAN single point with band energies, 6 runs (8 atoms, 7×7×7 k-mesh): from 7 s (bands at 413 k-points) to 14 s (bands at 320 k-points) on 16 vCPUs (AMD EPYC), summing to 71 s.", "BoltzTraP2, band interpolation and Boltzmann transport, 5 runs (8 atoms, 12 bands): from 7 s (35 irreducible k-points) to 27 s (969 irreducible k-points) on 4 vCPUs (AMD EPYC), summing to 62 s.", "Together these used 26 vCPU-minutes."]}}